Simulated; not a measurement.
{"formula": "Sr5Ag2Au", "space_group": "I4/mcm", "property": "electric field gradients and quadrupole couplings", "method": {"name": "r²SCAN", "program": "dft", "known_error": "These runs use's own PAW data, which differ from the ground state's."}, "notes": ["The gradients are for atoms at rest. Vzz is the tensor's principal value of largest size. A coupling is the size of eQVzz/h, for the isotope's tabulated quadrupole moment Q (Stone, IAEA, INDC(NDS)-0833, 2021). A site's number counts its element's sites in the structure's order.", "Spin–orbit coupling is left out, which can move the gradients at and beside Au. In our tests it moved some heavy elements' by next to nothing, and Bi's in Bi₂Se₃ by over half."], "caution": "Some of these results are doubtful; see the notes after them.", "structure": {"cell": {"a": 8.283, "c": 16.171}, "sites": [["Sr", "4c", 0, 0, 0], ["Sr", "16l", 0.1735, 0.6735, 0.1463], ["Ag", "8h", 0.3812, 0.8812, 0], ["Au", "4a", 0, 0, 0.25]], "relaxed_in": "r²SCAN", "starting_structure": "a calculated one from the Alexandria database"}, "values": {"sites": {"Sr1": {"Vzz_1e21_V_per_m2": 3.54, "asymmetry": 0.0, "isotope": "87Sr", "quadrupole_coupling_size_MHz": 26.1, "highest_NQR_line_MHz": 4.35}, "Sr2": {"Vzz_1e21_V_per_m2": 0.89, "asymmetry": 0.3, "isotope": "87Sr", "quadrupole_coupling_size_MHz": 6.54, "highest_NQR_line_MHz": 1.08}, "Ag": {"Vzz_1e21_V_per_m2": -4.76, "asymmetry": 0.16}, "Au": {"Vzz_1e21_V_per_m2": -14.3, "asymmetry": 0.0, "Vzz_axis": "along c", "isotope": "197Au", "quadrupole_coupling_size_MHz": 189, "highest_NQR_line_MHz": 94.5}}}, "ground_state": {"method": "r²SCAN", "program": "dft", "energy_above_hull_meV_per_atom": 27, "magnetic_order": "none"}, "notes_on_the_results": {"notes": ["By Löwdin's projections in the DFT code, Au's d orbitals hold 9.71 electrons, and dxy + dx²−y² − (dxz + dyz)/2 − dz² is 0.00, with z along the axis of Vzz. These counts move charge from anions to cations, so they compare only between sites with like neighbours, and to about 0.03 electron. A positive imbalance makes Vzz more positive, but uneven p orbitals, which aren't counted, often outweigh it.", "The gradient at Au is less sure than the known error says. Those of linear gold(I) were 11 to 38% too small, and those of square-planar gold(III) up to 1.9 mm/s off, most of all where the measured one is near zero.", "At Sr1, Sr2 and Ag, a coarser mesh of k-points may change the gradient by up to a quarter, or by 0.04 × 10²¹ V/m² where it is small."]}, "run_times": {"this_property": ["r²SCAN single point with electric field gradients (16 atoms, 392 k-points): 76 s on 4 vCPUs (Intel Xeon).", "r²SCAN single point with electric field gradients on a coarser k-mesh as a check (16 atoms, 200 k-points): 64 s on 4 vCPUs (Intel Xeon).", "r²SCAN single point (16 atoms, 200 k-points): 18 s on 16 vCPUs (AMD EPYC).", "Together these used 14 vCPU-minutes."]}}